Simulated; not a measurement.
{"property": "XPS core-level shifts at a defect", "host": "monoclinic HfO₂", "formula": "HfO2", "space_group": "P2_1/c", "defect": "an interstitial B", "symbol": "B_i(+1)", "charge": 1, "series": ["Core-level shifts of B in monoclinic HfO₂", "Core-level shifts of the host's atoms around an interstitial guest in monoclinic HfO₂"], "method": "Every value is calculated by DFT, and not measured, in the plane-wave PAW program VASP 6.6.1. The cell has 144 sites, on a lattice from r²SCAN in our DFT code, with one mean-value k-point, a cutoff of 410 eV and the PAW files B_GW, Hf_sv_GW and O. The start is the lowest state of this charge in an earlier search of many sites, shapes and spins, in r²SCAN and HSE06. Its relaxation is in the meta-GGA r²SCAN, as a closed shell. That state's bonds, charges and core levels are used to choose at most three atoms, within 5.5 Å of the defect. On that structure, r²SCAN, the screened hybrid HSE06 and the GGA PBEsol give each one's binding energy as the difference of two total energies (ΔSCF), without and with a whole core hole. Its electron leaves the cell, the valence electrons relax, and the atoms and the other core electrons are held. The hole has no spin, and there is no spin–orbit coupling. Such an energy holds a constant of the PAW file, so only its shift is given, from a reference in the same supercell. Our own code aligns each cell with the perfect one by its far atoms' core levels, and takes out the potential of a charged defect's images, as Kumagai and Oba's point charges (Phys. Rev. B 89, 195205) in the crystal's calculated static permittivity. Bader charges are from critic2, with the smooth valence density summed in the whole density's basins, so they can differ from all-electron ones. The warm-ups start from neutral atoms' density, which in a charged cell draws a harmless warning from VASP's mixer (BRMIX).", "definitions": "A positive shift is to a higher binding energy. It's that between two peaks of one sample, with one Fermi level, in the limit of few defects. A defect that moves the Fermi level also moves all the peaks together, which isn't counted. A charged defect's own potential is counted, with no screening by free carriers or by a nearby defect of the other sign. The initial-state part is from the Kohn–Sham core level in the ground state, and the screening part is the rest, which is negative where the electrons screen the hole better than at the reference. The final state is the one that an SCF with a closed shell reached, and there are no satellites, widths or intensities. Few atoms lie beside a dilute defect, so a shift doesn't show that its peak could be seen. A small v is a vacancy.", "lab_check": "This method missed its lab check, whose mark was a mean miss of 25%. On 36 shifts of a host's atom with one or two known bonds changed, r²SCAN's mean miss was 0.63 eV, or 56% of the measured shifts' mean size (59% in HSE06 and 52% in PBEsol). Of the 34 that were measured at 0.3 eV or more, it gave 33 the right sign and 1 almost no shift, but it gave the smaller shift of Si–H in silicon the wrong sign. All are lines of O, C, Si, Ge or As, so no metal's line was checked, and none was measured at a lone defect in a bulk crystal. They are of the same bond at a surface, at an interface or in a film, where its strain, screening and charge differ. Our shift was too large in 13 of the 14 where our defect was charged (mostly O–H), and too small in 15 of the 22 where it was neutral. On 6 shifts between two forms of a guest, mostly in heavily doped or implanted samples, r²SCAN's mean miss was 2.55 eV (89%), with every sign right. Most of that miss is from two shifts in SiO₂ between forms of opposite charge, which it made about 2.5 times too large.", "known_error": "In our tests in r²SCAN, a cell about twice as large moved 35 shifts at 16 charged defects by a mean 0.02 eV (1.5% of their mean size) and at most 0.08, and 12 shifts at 6 neutral ones by a mean 0.04 eV (6%) and at most 0.15, at a deep defect in silicon. A cutoff of 600 eV with harder PAW files for the light elements moved 20 shifts by a mean 0.01 eV (0.7%). Like atoms' core levels in the perfect cells differ by up to 0.04 eV, and mostly by under 0.01, so a shift of under 0.1 eV means little. Searching 47 defects again, with three times the random moves, found a state that was over 0.1 eV lower at 5 of their 154 stable charges (3%), all in oxides.", "notes": ["In our test on one pair of gas molecules, the frozen core of this PAW file for B made the B 1s shift 7% larger than all-electron ΔSCF's in PySCF.", "In our tests on a few gas molecules, this PAW file for Hf, with its frozen core, made Hf 4f shifts from the HfO₂ molecule's line about 0.3 eV (19%) larger than all-electron ΔSCF's in PySCF."], "lines": [{"line": "B 1s", "atom": "B1", "which": "the defect's own B", "neighbours_in_r²SCAN": "2 O at 1.41 to 1.43 Å and 3 Hf at 2.45 to 2.67 Å", "Bader_charge_in_r²SCAN_e": 1.1, "against": "the line of B_Hf(-1) in the same crystal", "shift_eV": {"r²SCAN": -1.5, "HSE06": -1.4, "PBEsol": -1.16}, "agreement_between_methods": "The three methods agree on the sign. They span 0.34 eV, or 25% of their mean size.", "parts_in_r²SCAN_eV": {"initial_state": -0.55, "screening": -0.95}, "alignment_and_images_included_in_r²SCAN_eV": 0.55, "reference_sites_in_r²SCAN": [{"neighbours": "3 O at 1.36 to 1.40 Å and 1 Hf at 2.55 Å", "Bader_charge_e": 2.35}]}, {"line": "O 1s", "atom": "O2", "which": "the O whose bonds the defect changes most, or one of several such, which is on or near a site of its own, 1.4 Å from the nearest part of the defect", "neighbours_in_r²SCAN": "1 B at 1.41 Å and 3 Hf at 2.15 to 2.30 Å", "Bader_charge_in_r²SCAN_e": -1.51, "against": "the line of O on the same kind of site in the perfect crystal", "shift_eV": {"r²SCAN": 2.06, "HSE06": 2.11, "PBEsol": 2.0}, "shift_from_the_mean_line_of_all_its_sites_eV": {"r²SCAN": 1.82, "HSE06": 1.85, "PBEsol": 1.76}, "agreement_between_methods": "The three methods agree on the sign. They span 0.11 eV, or 5% of their mean size.", "parts_in_r²SCAN_eV": {"initial_state": 1.72, "screening": 0.34}, "alignment_and_images_included_in_r²SCAN_eV": 0.24, "reference_sites_in_r²SCAN": [{"share": 0.5, "neighbours": "4 Hf at 2.14 to 2.25 Å", "Bader_charge_e": -1.35, "shift_from_the_mean_eV": 0.24}, {"is_this_atom's": true, "share": 0.5, "neighbours": "3 Hf at 2.04 to 2.14 Å", "Bader_charge_e": -1.29, "shift_from_the_mean_eV": -0.24}]}, {"line": "Hf 4f", "atom": "Hf7", "which": "the Hf whose bonds the defect changes most, or one of several such, which is on or near a site of its own, 2.6 Å from the nearest part of the defect", "neighbours_in_r²SCAN": "7 O at 2.04 to 2.19 Å and 1 B at 2.57 Å", "Bader_charge_in_r²SCAN_e": 2.62, "against": "the line of Hf in the perfect crystal", "shift_eV": {"r²SCAN": 0.39, "HSE06": 0.43, "PBEsol": 0.36}, "agreement_between_methods": "The three methods agree on the sign. They span 0.07 eV, or 18% of their mean size.", "parts_in_r²SCAN_eV": {"initial_state": 0.46, "screening": -0.07}, "alignment_and_images_included_in_r²SCAN_eV": 0.24, "reference_sites_in_r²SCAN": [{"neighbours": "7 O at 2.04 to 2.25 Å", "Bader_charge_e": 2.65}]}], "structure_in_r²SCAN": {"shape": "One B lies between the sites, with 2 O at 1.41 to 1.43 Å and 3 Hf at 2.45 to 2.67 Å.", "largest_force_eV_per_Å": 0.02, "triplet_above_the_closed_shell_at_this_structure_and_k_point_eV": 2.21, "nearest_and_most_shifted_atoms": {"columns": "atom, x, y and z (Å from the defect's middle), Bader charge (e), and initial-state shift (eV; B 1s, Hf 4f and O 1s) from its own site in the perfect crystal, or for one of the defect's own atoms from its reference", "rows": ["B1 0.000 0.000 0.000 +1.10 -0.55", "O2 -0.485 -0.885 0.984 -1.51 +1.72", "O3 -0.736 1.226 0.048 -1.50 +1.68", "Hf4 1.188 -0.310 -2.120 +2.54 -0.30", "O5 1.990 1.255 -0.836 -1.33 +0.05", "O6 1.399 1.215 1.774 -1.36 +0.35", "Hf7 -2.398 0.095 0.914 +2.62 +0.46", "O8 0.127 -2.042 -1.658 -1.28 +0.10", "Hf9 0.841 -2.517 0.289 +2.64 +0.43", "O10 -0.518 0.780 -2.521 -1.28 +0.19", "Hf11 0.889 2.749 0.379 +2.64 +0.38", "O12 2.486 -1.414 -0.616 -1.35 +0.05", "O13 1.814 -1.435 1.985 -1.35 +0.32", "Hf14 0.345 -0.288 3.044 +2.65 +0.48", "Hf15 3.009 0.103 0.786 +2.64 +0.19", "O16 -1.410 0.777 2.672 -1.30 +0.35", "Hf17 -1.704 2.275 -1.834 +2.65 +0.45", "O18 -3.215 1.172 -0.758 -1.35 +0.51", "O19 -3.222 -1.436 2.055 -1.34 +0.48", "O20 -3.785 1.265 1.848 -1.34 +0.44"]}, "references": {"B_Hf(-1)": "One B lies between the sites, with 3 O at 1.36 to 1.40 Å and 1 Hf at 2.55 Å. A 7-fold site of Hf is empty, 1.27 Å from the B."}, "primitive_cell_Å": ["5.1136 0.0000 -0.0068", "0.0000 5.1816 0.0000", "-0.8647 0.0000 5.2237"], "supercell_matrix": [[-1, 2, -1], [1, 2, 1], [2, -1, -1]], "nearest_image_Å": 12.4}, "run_times": ["r²SCAN relaxation in VASP, with core levels and a triplet's single point, 2 runs (144 to 145 atoms): 1,191 s each on 16 vCPUs (AMD EPYC).", "r²SCAN relaxation of the perfect cell in VASP, with core levels and Bader charges (144 atoms): 341 s on 16 vCPUs (AMD EPYC).", "r²SCAN single point in VASP, and its Bader charges in critic2, 3 runs (144 to 145 atoms): 178 to 274 s each on 16 vCPUs (AMD EPYC, Intel Xeon).", "r²SCAN single points without a core hole and with each, in VASP, from a semilocal warm-up, 4 runs (144 to 145 atoms): 487 to 1,379 s each on 16 vCPUs (AMD EPYC, Intel Xeon).", "HSE06 single point without a core hole, in VASP, from a semilocal warm-up, 3 runs (144 to 145 atoms): 1,037 to 1,794 s each on 16 vCPUs (Intel Xeon).", "HSE06 single point with a core hole, in VASP, from a semilocal warm-up, 7 runs (144 to 145 atoms): 1,254 to 2,168 s each on 16 vCPUs (AMD EPYC, Intel Xeon).", "PBEsol single points without a core hole and with each, in VASP, from a semilocal warm-up, 4 runs (144 to 145 atoms): 166 to 549 s each on 16 vCPUs (AMD EPYC, Intel Xeon).", "PBEsol single point without a core hole, in VASP, from a semilocal warm-up (144 atoms): 222 s on 16 vCPUs (AMD EPYC)."]}